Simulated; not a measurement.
{"formula": "VZn15", "space_group": "P-6m2", "property": "magnetic ground state among collinear orders", "method": {"name": "r²SCAN", "program": "dft", "known_error": "On metals of V to Ni other than oxides and halides in our tests, it told rightly whether a magnet has a net moment or is an antiferromagnet in 82 of 96, made strong magnets' net moments 14% too large on average, and gave moments to 13 of 22 that have no magnetic order. Its competing phases and elements may have used any of our builds. Put on one zero, their energies agreed within 0.13 meV per atom in nine of ten, but about one magnetic run in fifty ended in another state."}, "notes": ["The moments are spins alone, and a site's is that within a sphere whose radius is about 0.4 of its atom's shortest bond.", "Plain r²SCAN's moments in the antiferromagnetic metals that we tested were about right where the measured ones are large, but 1 to 2 μB too high where those are about 2 μB or less. Plain r²SCAN also gives moments, small or large, to many metals that have no magnetic order."], "caution": "Some of these results are doubtful; see the notes after them.", "values": {"magnetic_order": "antiferromagnetic", "kind_of_order_is_decided_in_this_method": true, "net_moment_μB_per_formula_unit": 0.0, "site_moments_μB": {"V": [2.28, -2.28]}, "list_of_orders": [{"order": "the ground state's order (spins opposed in 2/3 of the V–V pairs at 5.51 Å and all at 8.65 Å)", "energy_meV_per_magnetic_atom": -111}, {"order": "spins opposed in 2/3 of the V–V pairs at 5.51 Å and none at 8.65 Å", "energy_meV_per_magnetic_atom": -70}, {"order": "parallel spins", "energy_meV_per_magnetic_atom": 0}, {"order": "spins opposed in none of the V–V pairs at 5.51 Å and all at 8.65 Å", "energy_meV_per_magnetic_atom": 35}]}, "structure": {"cell": {"a": 5.522, "c": 8.606}, "sites": [["V", "1a", 0, 0, 0], ["Zn", "1b", 0, 0, 0.5], ["Zn", "2h", "1/3", "2/3", 0.2502], ["Zn", "3j", 0.5016, 0.4984, 0], ["Zn", "3k", 0.4996, 0.5004, 0.5], ["Zn", "6n", 0.8341, 0.1659, 0.2516]], "relaxed_in": "r²SCAN", "starting_structure": "a calculated one from the Alexandria database"}, "ground_state": {"method": "r²SCAN", "program": "dft", "energy_above_hull_meV_per_atom": 21}, "notes_on_the_results": {"notes": ["By their coarse meshes of k-points, the list's energies can be several meV off.", "Spins are opposed in 2/3 of the V–V pairs at 5.52 Å. The spins form alternating (101) layers, 4.2 Å apart.", "This is the lowest state found from five collinear starts. The list's distances and energies, per V, are from rougher runs with fewer k-points, on the structure relaxed from parallel spins. With the two compared states relaxed and with the full k-points, this state lies 130 meV per V below parallel spins. The list leaves out the state without moments, which lies at +278.", "By our own fit to the orders' energies, the V–V pairs at 5.51 Å favour opposed spins, yet this order has 1/3 of them parallel. So a non-collinear order, which this search leaves out, is likely to be lower.", "In its magnetic order, a distortion strains the crystal by up to 0.5% and shifts atoms by up to 0.02 Å, which is averaged out in the structure that is given."]}}